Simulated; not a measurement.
{"formula": "KLi2As", "space_group": "Pmmn", "property": "Seebeck coefficient against doping and temperature", "of": {"carriers": "holes"}, "method": {"name": "Boltzmann equation at a constant relaxation time, on HSE06's bands with spin–orbit coupling, as our own script fitted them to its levels and r²SCAN's", "program": "The DFT code and BoltzTraP2 26.3.1", "known_error": "In our only tests with gaps over 1 eV in r²SCAN, on three oxides and TiCoSb, whose gaps reach 2.2 eV, it fell short of all 14 measured coefficients, typically by a third."}, "notes": ["BoltzTraP2 interpolated the bands from 240 k-points that symmetry leaves distinct, and misses further points near the edges by about 1 meV.", "Each mass is that of one parabolic band with as many holes and the same conductivity or Seebeck coefficient.", "While one sign of carrier conducts, the coefficient depends on how the relaxation time changes with energy, and not on its length. The second set of values has scattering in proportion to the density of states, which in doped crystals missed measurements by more, nearly always falling short, and sometimes had the wrong sign.", "The highest power factor is sought among the dopings of 10¹⁷ to 10²¹ per cm³ that give the coefficient the carriers' own sign, and leave the Fermi level within 0.5 eV of the gap.", "Doping only moves the Fermi level in the static crystal's bands, which is crude at 10²¹ per cm³. Phonon drag and polarons are left out, and whether the crystal can be so doped or so heated isn't calculated.", "The remaining notes are on the crystal's structure and ground state.", "The gap in r²SCAN is typically 20 to 30% too narrow, by our tests."], "caution": "Some of these results are doubtful; see the notes after them.", "structure": {"origin_choice": 2, "cell": {"a": 4.444, "b": 6.676, "c": 6.271}, "sites": [["K", "2a", 0.25, 0.25, 0.0989], ["Li", "4e", 0.25, 0.0546, 0.596], ["As", "2b", 0.25, 0.75, 0.3385]], "relaxed_in": "r²SCAN", "starting_structure": "a calculated one from the Materials Project"}, "values": {"net_doping_per_cm3": [1e+18, 1e+19, 1e+20, 1e+21], "seebeck_coefficient_microvolt_per_K": {"300 K": [516, 320, 140, 26], "600 K": [596, 398, 205, 59], "900 K": [646, 448, 253, 96]}, "seebeck_coefficient_with_scattering_by_density_of_states_microvolt_per_K": {"300 K": [456, 264, 110, -37], "600 K": [553, 356, 168, -13], "900 K": [594, 399, 204, 17]}, "seebeck_coefficient_by_axis_microvolt_per_K": {"a": {"300 K": [516, 320, 140, 23], "600 K": [596, 398, 204, 52], "900 K": [642, 444, 249, 84]}, "b": {"300 K": [519, 323, 141, 32], "600 K": [598, 400, 206, 78], "900 K": [655, 458, 265, 128]}, "c": {"300 K": [450, 252, 64, 199], "600 K": [575, 380, 219, 215], "900 K": [729, 552, 378, 226]}}, "conductivity_over_relaxation_time_1e18_per_ohm_m_s": {"300 K": [0.054, 0.53, 5.0, 31], "600 K": [0.047, 0.47, 4.5, 29], "900 K": [0.04, 0.4, 3.8, 26]}, "conductivity_over_relaxation_time_by_axis_1e18_per_ohm_m_s": {"a": {"300 K": [0.13, 1.3, 12, 75], "600 K": [0.11, 1.1, 11, 68], "900 K": [0.094, 0.94, 9.0, 60]}, "b": {"300 K": [0.031, 0.31, 3.0, 18], "600 K": [0.028, 0.28, 2.7, 18], "900 K": [0.024, 0.24, 2.3, 18]}, "c": {"300 K": [0.0018, 0.017, 0.098, 0.86], "600 K": [0.00095, 0.0093, 0.075, 1.3], "900 K": [0.00099, 0.0098, 0.096, 1.5]}}, "undoped_seebeck_coefficient_microvolt_per_K": {"900 K": -292}, "undoped_seebeck_coefficient_with_scattering_by_density_of_states_microvolt_per_K": {"900 K": -725}, "undoped_seebeck_coefficient_by_axis_microvolt_per_K": {"a": {"900 K": 272}, "b": {"900 K": -530}, "c": {"900 K": -860}}, "undoped_conductivity_over_relaxation_time_1e18_per_ohm_m_s": {"900 K": 0.0013}, "undoped_conductivity_over_relaxation_time_by_axis_1e18_per_ohm_m_s": {"a": {"900 K": 0.0015}, "b": {"900 K": 0.0013}, "c": {"900 K": 0.00097}}, "undoped_carriers_of_each_sign_per_cm3": {"900 K": 9700000000000000.0}, "fermi_level_below_the_valence_band_top_eV": {"300 K": [-0.09, -0.03, 0.05, 0.28], "600 K": [-0.24, -0.12, 0.02, 0.26], "900 K": [-0.41, -0.23, -0.04, 0.22]}, "conductivity_mass_in_electron_masses": {"300 K": [0.53, 0.53, 0.56, 0.9], "600 K": [0.6, 0.6, 0.63, 0.97], "900 K": [0.71, 0.71, 0.74, 1.1]}, "seebeck_mass_in_electron_masses": {"300 K": [1.2, 1.2, 1.2, 0.87], "600 K": [1.1, 1.1, 1.1, 1.0], "900 K": [1.1, 1.1, 1.1, 1.1]}, "highest_power_factor_over_relaxation_time_1e10_W_per_m_K2_s": {"300 K": 9.9, "600 K": 20, "900 K": 29}, "doping_at_that_power_factor_per_cm3": {"300 K": 8e+19, "600 K": 2e+20, "900 K": 3e+20}, "seebeck_coefficient_at_that_power_factor_microvolt_per_K": {"300 K": 154, "600 K": 168, "900 K": 166}, "gap_of_these_bands_eV": 1.36}, "ground_state": {"method": "r²SCAN", "program": "dft", "energy_above_hull_meV_per_atom": 0, "magnetic_order": "none"}, "notes_on_the_results": {"notes": ["The bands are r²SCAN's, corrected by a fit to HSE06's own levels at 47 k-points. Near the edges the fit misses a point that is left out of it by about 2 meV, on average.", "The bands have a gap of 1.36 eV, against a gap of 1.19 eV in r²SCAN with spin–orbit coupling.", "Within 0.3 eV of their top, the valence bands have maxima at Γ (one valley).", "The undoped values hang on the gap, and the coefficient above all on the assumption that electrons and holes have the same relaxation time. At 900 K they hold only for a perfect crystal, since a real one's defects can outnumber so few carriers. At 300 and 600 K the gap is too wide for the sums to give them.", "The values without an axis are for grains of all orientations side by side. It can conduct under 5% as well along c as it does at best, so the coefficient there is of little use, and a few carriers of the other sign can set it."]}, "run_times": {"this_property": ["r²SCAN+SOC single point with band energies, 5 runs (8 atoms, 48 k-points): from 6 s (bands at 27 k-points) to 15 s (bands at 93 k-points) on 16 vCPUs (Intel Xeon), summing to 56 s.", "r²SCAN+SOC single point with band energies, 2 runs (8 atoms, 48 k-points): 13 s (bands at 1 k-point) and 14 s (bands at 4 k-points) on 4 vCPUs (Intel Xeon).", "Gaussian-process model of a hybrid's correction to the bands, 3 runs: 1 s each on 4 vCPUs (AMD EPYC), summing to 3 s.", "HSE06+SOC single point with band energies, 2 runs (8 atoms, 54 k-points, light settings): 41 s (bands at 13 k-points) and 1.9 min (bands at 18 k-points) on 16 vCPUs.", "BoltzTraP2, band interpolation and Boltzmann transport (8 atoms, 6 bands, 240 irreducible k-points): 9 s on 4 vCPUs (AMD EPYC).", "BoltzTraP2, band interpolation and search for valleys (8 atoms, 6 bands, 240 irreducible k-points): 7 s on 4 vCPUs (AMD EPYC).", "Together these used 59 vCPU-minutes."]}}